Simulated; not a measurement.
{"formula": "CsSnI3", "space_group": "Pnma", "property": "relaxed structure and ground state", "method": {"name": "r²SCANh", "program": "dft", "in_general": "The crystal is relaxed with density functional theory in a plane-wave PAW code, using r²SCANh, a hybrid of r²SCAN with a tenth of exact exchange, with spin. DFT starts from a learned potential's guess (PET-MAD or PET-OMat) where that lies near the starting structure, and from the starting structure too where the guess goes far. A few collinear magnetic orders are tried wherever a moment survives, and the relaxation keeps the starting symmetry unless such an order lowers it. All this is at 0 K, for perfectly ordered crystals, without zero-point energy, spin–orbit coupling, a Hubbard U or long-range dispersion forces. Here r²SCAN relaxes each crystal first and searches its magnetic orders. r²SCANh then relaxes it again on a coarser k-mesh, and its energy is corrected to the usual mesh by the change that r²SCAN shows between the two. That leaves an error of about 2 meV per atom in an insulator, and up to 20 in a metal. Where both functionals give a crystal no moments and a gap of over 0.15 eV, and r²SCAN shows that the coarser mesh displaces its structure, that is corrected in the same way.", "caveats": ["Spin–orbit coupling, which is left out, may narrow this gap. In our tests on 207 iodides, pooled over methods from PBE and r²SCAN to hybrids and G₀W₀, it took 0.2 eV off the gap in the median, and up to 0.5.", "Two forms have this group. This is the yellow one, and the black perovskite is calculated apart."]}, "structure": {"cell": {"a": 10.59, "b": 4.769, "c": 17.936}, "sites": [["Cs", "4c", 0.0851, 0.25, 0.1691], ["Sn", "4c", 0.3427, 0.25, 0.9377], ["I", "4c", 0.2059, 0.25, 0.7925], ["I", "4c", 0.3326, 0.25, 0.4987], ["I", "4c", 0.4729, 0.25, 0.1169]], "relaxed_in": "r²SCANh", "starting_structure": "a measured one from the Crystallography Open Database", "before_relaxation": {"space_group": "Pnma", "cell": {"a": 10.349, "b": 4.763, "c": 17.684}, "sites": [["Cs", "4c", 0.0862, 0.25, 0.1696], ["Sn", "4c", 0.343, 0.25, 0.937], ["I", "4c", 0.204, 0.25, 0.7913], ["I", "4c", 0.3334, 0.25, 0.4993], ["I", "4c", 0.4694, 0.25, 0.1182]]}}, "values": {"volume_Å3_per_atom": 45.29, "density_g_per_cm3": 4.64, "formation_energy_eV_per_atom": -1.084, "band_gap_eV": 2.83, "least_direct_gap_eV": 2.92, "magnetic_order": "none"}, "measured": ["Measured at 300 K: a = 10.349 Å, b = 4.763 Å and c = 17.684 Å (Chung et al., Journal of the American Chemical Society, 2012; COD 4117956). The relaxed volume is 3.9% larger. In the measured cell, the relaxed fractional coordinates put every atom within 0.05 Å of its measured place."], "notes_on_the_results": {"notes": ["Relaxed CsSnI₃: space group Pnma, 20 atoms in the primitive cell, 45.29 Å³ per atom, 4.64 g/cm³", "Neighbours: Cs has 9 I at 3.94 to 4.21 Å. Sn has 6 I at 2.98 to 3.50 Å [SnI₆ octahedron, uneven bonds, angles 85 to 96°]. I1 has 1 Sn at 2.98 Å and 4 Cs (2 at 3.94 and 2 at 3.96 Å). I2 has 2 Sn at 3.21 Å (96° apart) and 3 Cs (2 at 3.97 and 1 at 4.03 Å). I3 has 3 Sn (2 at 3.23 and 1 at 3.50 Å) and 2 Cs at 4.02 and 4.21 Å.", "Formation energy: −1.084 eV per atom, from bcc Cs (space group Im-3m), grey Sn (space group Fd-3m) and solid I₂ (space group Cmce).", "Magnetism: no moments.", "r²SCAN had relaxed the crystal to 45.45 Å³ per atom.", "Band gap (r²SCANh): 2.83 eV, indirect, from a point near k = (0, 0.2, 0) to the zone-boundary point k = (0.5, 0, 0). The least direct gap is 2.92 eV, at a point near k = (0.39, 0, 0). Spin–orbit coupling, which is left out, may narrow this gap. In our tests on 207 iodides, pooled over methods from PBE and r²SCAN to hybrids and G₀W₀, it took 0.2 eV off the gap in the median, and up to 0.5. On this structure r²SCAN's gap is 2.36 eV, and its least direct gap is 2.45 eV. Here k is in the reciprocal axes of the conventional cell."]}, "run_times": {"this_calculation": ["r²SCAN single point, 2 runs (20 atoms): 32 s (8 k-points) and 85 s (12 k-points, spin-polarised) on 4 vCPUs (Intel Xeon).", "r²SCAN single point (20 atoms, 48 k-points): 10 s on 16 vCPUs (AMD EPYC).", "r²SCAN relaxation, 2 runs (20 atoms): 18 s (48 k-points, 2 steps) and 26 s (12 k-points, 7 steps) on 16 vCPUs (Intel Xeon).", "r²SCANh relaxation (20 atoms, 8 k-points, 6 steps): 58 s on 32 vCPUs (AMD EPYC).", "r²SCAN single point with band energies, 2 runs (20 atoms, 12 k-points): 10 s (bands at 19 k-points) and 24 s (bands at 38 k-points) on 16 vCPUs.", "r²SCAN single point with band energies (20 atoms, 12 k-points, bands at 7 k-points): 40 s on 4 vCPUs (Intel Xeon).", "r²SCANh single point with band energies (20 atoms, 10 k-points, bands at 4 k-points): 55 s on 32 vCPUs (AMD EPYC).", "Together these used 94 vCPU-minutes."]}}